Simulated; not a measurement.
{"formula": "Sb2Se3", "space_group": "Pnma", "property": "a dopant's or impurity's charge states, levels and formation energy", "of": {"defect": "F on Se's site", "site": ["Se", "4c", 0.3721, 0.25, 0.5542]}, "series": ["Guests on Se's site in Sb2Se3 (Pnma)", "F on Se's site in different crystals"], "results": {"r²SCAN+rVV10": {"method": {"name": "r²SCAN+rVV10 supercell at one k-point, searched from several starting structures in PBEsol, corrected for its size, and set against HSE06's band edges, with the energies of the states that are stable or nearly so from a larger supercell of 120 atoms at four k-points", "program": "VASP 6.6.1 for the supercells and the alignment of the band edges, and our DFT code for the host's permittivities, gap in HSE06 and competing phases, with our own scripts for the search, the relaxations and the size correction", "known_error": "As it's run here, 16 levels of single donors were 0.12 eV from measured ones on average, or 39% of their mean depth. It gave no value for 4 more, which may be the harder ones. The tests of the method as it's run here weren't blind: the calculation, and our rules for which values count, were refined after results on those cases had been seen, though nothing was fitted to them. With earlier builds and no larger supercell, a blind test missed our pass mark on 20 donors, whose depths were 0.15 eV from measured ones on average (75% of the mean depth). Formation energies were checked only for 8 interstitial 3d metals in Si, and were 0.43 eV (16%) from measured ones on average, and mostly too low.", "formation_energies": "They are VASP's, all raised by 0.04 eV, which is our DFT code's difference from it on single points at a charge of +1, each with its own elements. That is because VASP's PAW files here are lighter."}, "values": {"host_band_gap_in_HSE06_eV": 1.41, "stable_charges": [1, -1], "further_charges_may_be_stable": true, "transition_levels": [{"charges": "+1/-1", "above_valence_band_eV": 1.05, "below_conduction_band_eV": 0.36}], "formation_energy_with_fermi_level_at_valence_band_top_eV": {"+1": -0.17, "0": 0.96, "-1": 1.94}, "formation_energy_with_fermi_level_in_mid_gap_eV": 0.53, "growth_for_these_energies": {"favours_the_defect": "most", "chemical_potentials_from_elements_at_0_K_eV": {"F": -3.35, "Se": -0.48}, "in_equilibrium_with": ["elemental Sb", "solid SbF₃ from the Materials Project"]}, "capture_of_a_carrier": {"check_of_the_relaxation_energy": {"method": "r²SCAN+rVV10 in VASP, on its own structures, corrected for each cell's size", "in_the_first_supercell_at_one_k_point_eV": 0.57, "in_120_atoms_with_four_k_points_eV": 0.56, "doubt": "With the atoms held in the first supercell, that method's carrier may be mixed with its band, so that value isn't settled."}, "charge_before": -1, "captures": "hole", "zero_phonon_line_eV": 0.98, "relaxation_energy_eV": null, "mean_phonon_energy_meV": null, "huang_rhys_factor": null, "classical_barrier_to_nonradiative_capture_eV": null, "emission_peak_if_radiative_eV": null, "emission_width_at_300_K_eV": null}}, "bader_charges": {"method": "Bader's partition of r²SCAN+rVV10's density in our DFT code, on VASP's structures and spins, in units of e. They are usually much smaller than formal charges.", "by_the_cell's_charge": {"+1": {"guest": -0.77, "atom_that_it_replaces": -0.68, "nearest_neighbours": [{"element": "Sb", "count": 1, "mean_charge": 1.35, "in_the_perfect_crystal": 1.01}]}, "−1": {"guest": -0.78, "atom_that_it_replaces": -0.68, "nearest_neighbours": [{"element": "Sb", "count": 1, "mean_charge": 1.1, "in_the_perfect_crystal": 1.01}]}}}, "second_code": {"method": "Our DFT code repeated the stable states in r²SCAN+rVV10 as single points on VASP's structures and spins, with its own PAW files and its own energies of the elements. It then searched each for a lower electronic state, with the spin free and the atoms held. The structures, the band edges, any change in a larger supercell and any hydrogen-like estimate are taken from the first calculation, so those aren't checked.", "levels_above_valence_band": {"(+1/−1)": {"VASP_eV": 1.05, "dft_eV": 1.07, "difference_as_percent_of_the_gap": 1.4}}, "formation_energy_from_the_elements_in_mid_gap": {"VASP_eV": -2.38, "dft_eV": -2.34, "difference_as_percent": 1.8}, "search_by_charge": {"+1": "It found no state more than 0.05 eV lower.", "−1": "It found no state more than 0.05 eV lower."}}}, "HSE06": {"method": {"name": "HSE06 supercell at one k-point, with the atoms relaxed from where r²SCAN+rVV10 left them after a search in PBEsol, and corrected for its size, with r²SCAN+rVV10's changes of energy in a larger supercell of 120 atoms at four k-points", "program": "Our DFT code, after the semilocal runs in VASP 6.6.1, with our own scripts for the search, the relaxations and the size correction", "known_error": "As it's run here, 19 levels of single donors were 0.10 eV from measured ones on average, or 32% of their mean depth. It gave no value for 1 more, which may be the harder ones. The tests of the method as it's run here weren't blind: the calculation, and our rules for which values count, were refined after results on those cases had been seen, though nothing was fitted to them. With an earlier build of VASP, no larger supercell and the atoms held, a blind test missed our pass mark on 20 donors, whose depths were 0.13 eV from measured ones on average (59% of the mean depth)."}, "values": {"host_band_gap_eV": 1.44, "stable_charges": [1, -1], "further_charges_may_be_stable": true, "transition_levels": [{"charges": "+1/-1", "above_valence_band_eV": 1.19, "below_conduction_band_eV": 0.25}]}}, "DD-RSH-CAM": {"method": {"name": "DD-RSH-CAM supercell at one k-point, with the atoms relaxed from where r²SCAN+rVV10 left them after a search in PBEsol, and corrected for its size, with r²SCAN+rVV10's changes of energy in a larger supercell of 120 atoms at four k-points", "program": "Our DFT code, after the semilocal runs in VASP 6.6.1, with our own scripts for the search, the relaxations and the size correction", "known_error": "As it's run here, 20 levels of single donors were 0.15 eV from measured ones on average, or 50% of their mean depth, and mostly too deep. The tests of the method as it's run here weren't blind: the calculation, and our rules for which values count, were refined after results on those cases had been seen, though nothing was fitted to them. With an earlier build of VASP, no larger supercell and the atoms held, a blind test missed our pass mark on 17 donors, whose depths were 0.19 eV from measured ones on average (79% of the mean depth)."}, "values": {"host_band_gap_eV": 1.37, "stable_charges": [1, -1], "further_charges_may_be_stable": true, "transition_levels": [{"charges": "+1/-1", "above_valence_band_eV": 1.11, "below_conduction_band_eV": 0.26}]}}}, "agreement": "The functionals r²SCAN+rVV10, HSE06 and DD-RSH-CAM agree that this defect can turn positive (a donor level) or negative (an acceptor level), and that it is stable at a charge of +1 and −1. A level counts here however deep it is, and needn't dope the crystal. Further charges may be stable in each. The one level that can be compared is (+1/−1): r²SCAN+rVV10, HSE06 and DD-RSH-CAM put it 74%, 83% and 81% of the way up their gaps, and differ by 9% of the gap. These results aren't independent: the hybrids start from r²SCAN+rVV10's structures and spins, or from each other's, and try no other charge, and r²SCAN+rVV10 takes HSE06's band edges.", "formation_energy_from_the_elements_in_mid_gap": {"about": "The guest comes from its element at 0 K, and any atom that it replaces returns to its own, so no compound limits their chemical potentials. The Fermi level is in the middle of HSE06's gap, and each method has its own lowest charge there. The elements have r²SCAN's structures and magnetic orders in each method, but for weak moments and moves worth under 0.05 eV, and any change that r²SCAN found in a larger supercell is added in each. Unless it's noted otherwise, the r²SCAN and rev-vdW-DF2 values are VASP's, shifted by our DFT code's difference from it on single points in r²SCAN. The HSE06 value comes from the same code and supercells as its levels, with no dispersion forces. The rev-vdW-DF2 value comes from single points in VASP on r²SCAN's structures and spins, at each charge within 0.5 eV of the lowest in r²SCAN. HSE06's and rev-vdW-DF2's formation energies haven't been checked against measurements.", "r²SCAN+rVV10": {"program": "VASP, shifted towards our DFT code", "charge": 1, "energy_eV": -2.34}, "HSE06": {"program": "our DFT code", "charge": 1, "energy_eV": -2.35, "by_charge_with_fermi_level_at_valence_band_top_eV": {"+1": -3.07, "−1": -0.69}}, "rev-vdW-DF2": {"program": "VASP, shifted towards our DFT code", "charge": 1, "energy_eV": -2.26}, "agreement": {"on_the_sign": "they agree", "spread_eV": 0.09, "spread_as_percent_of_the_mean_size": 4}}, "explaining_quantities": {"about": "These are for the first supercell, and the charges that came out stable, except those whose energy is only an estimate. Each functional relaxes from the last one's structure, and stops once it's predicted to gain under 8 meV more (16 in r²SCAN, after its first step), so distances may be a few hundredths of an Å off its own minimum, or still the last one's. One k-point can split bonds that should be equal, by as much as 6% for a soft centre in a narrow gap, and so a splitting of that size doesn't show a real distortion. A guest's move off its site may be false too. Orbitals are Kohn–Sham ones at the supercell's one k-point, which misses the band edges, and count from that functional's own valence-band top with no correction for the cell's charge, so they aren't transition levels. The nearest atoms needn't all be bonded.", "host_band_edges_on_r²SCAN+rVV10's_structure_with_the_mean_potentials_aligned": {"r²SCAN+rVV10": {"valence_band_top_eV": 0.0, "conduction_band_bottom_eV": 1.09}, "HSE06": {"valence_band_top_eV": -0.2, "conduction_band_bottom_eV": 1.21}}, "host_static_permittivity_in_r²SCAN_principal_values": [12.8, 101.4, 108.6], "r²SCAN+rVV10": {"moments_and_shares": "within VASP's atomic spheres", "nearest_atoms_of_the_replaced_atom_Å": {"Sb": [2.68, 2.69, 3.23]}, "by_charge": {"+1": {"nearest_atoms_Å": {"Sb": [2.02, 2.9], "Se": [3.23]}, "guest_off_its_site_Å": 0.69, "largest_move_of_a_host_atom_Å": 0.27, "the_cell's_moment_μB": 0, "highest_filled_orbital": {"eV": -0.08, "percent_on_the_guest": 0}, "lowest_empty_orbital": {"eV": 1.32, "percent_on_the_guest": 1}}, "-1": {"nearest_atoms_Å": {"Sb": [2.0, 2.74], "Se": [3.14]}, "guest_off_its_site_Å": 1.16, "largest_move_of_a_host_atom_Å": 0.63, "the_cell's_moment_μB": 0, "highest_filled_orbital": {"eV": 0.28, "percent_on_the_guest": 2}, "lowest_empty_orbital": {"eV": 1.33, "percent_on_the_guest": 0}}}}, "HSE06": {"moments_and_shares": "Hirshfeld's and Voronoi's, in our DFT code", "nearest_atoms_of_the_replaced_atom_Å": {"Sb": [2.66, 2.67, 3.27]}, "by_charge": {"+1": {"nearest_atoms_Å": {"Sb": [1.99, 3.14], "Se": [3.24]}, "guest_off_its_site_Å": 0.68, "largest_move_of_a_host_atom_Å": 0.34, "the_cell's_moment_μB": 0, "highest_filled_orbital": {"eV": -0.09, "percent_on_the_guest": 0}, "lowest_empty_orbital": {"eV": 1.78, "percent_on_the_guest": 1}}, "-1": {"nearest_atoms_Å": {"Sb": [1.98, 2.78], "Se": [3.15]}, "guest_off_its_site_Å": 1.16, "largest_move_of_a_host_atom_Å": 0.64, "the_cell's_moment_μB": 0, "highest_filled_orbital": {"eV": 0.34, "percent_on_the_guest": 3}, "lowest_empty_orbital": {"eV": 1.8, "percent_on_the_guest": 1}}}}, "DD-RSH-CAM": {"moments_and_shares": "Hirshfeld's and Voronoi's, in our DFT code", "nearest_atoms_of_the_replaced_atom_Å": {"Sb": [2.67, 2.67, 3.26]}, "by_charge": {"+1": {"nearest_atoms_Å": {"Sb": [1.95, 3.05], "Se": [3.21]}, "guest_off_its_site_Å": 0.74, "largest_move_of_a_host_atom_Å": 0.33, "the_cell's_moment_μB": 0, "highest_filled_orbital": {"eV": -0.09, "percent_on_the_guest": 0}, "lowest_empty_orbital": {"eV": 1.69, "percent_on_the_guest": 1}}, "-1": {"nearest_atoms_Å": {"Sb": [1.97, 2.76], "Se": [3.14]}, "guest_off_its_site_Å": 1.16, "largest_move_of_a_host_atom_Å": 0.64, "the_cell's_moment_μB": 0, "highest_filled_orbital": {"eV": 0.33, "percent_on_the_guest": 2}, "lowest_empty_orbital": {"eV": 1.7, "percent_on_the_guest": 1}}}}}, "structure": {"host": {"relaxed_in": "r²SCAN+rVV10", "relaxed_by": "our DFT code", "cell": {"a": 12.011, "b": 3.989, "c": 11.609}, "sites": [["Sb", "4c", 0.0304, 0.25, 0.171], ["Sb", "4c", 0.3552, 0.25, 0.9615], ["Se", "4c", 0.0531, 0.25, 0.6286], ["Se", "4c", 0.2104, 0.25, 0.3061], ["Se", "4c", 0.3721, 0.25, 0.5542]], "starting_structure": "a measured one from the Crystallography Open Database"}, "defect_in_r²SCAN+rVV10": {"supercell_vectors_Å": [[0.0, 0.0, -11.609], [0.0, -11.966, 0.0], [-12.011, 0.0, 0.0]], "the_16_nearest_atoms_from_the_guest_by_charge_Å": {"+1": [["Sb", 0.81, -1.58, 0.97], ["Sb", 0.8, 2.53, 1.17], ["Se", -1.4, -1.57, 2.45], ["Se", 2.62, -1.55, -1.72], ["Sb", 1.48, 0.43, -3.18], ["Se", -0.4, -3.54, -0.45], ["Se", -1.48, 2.31, 2.43], ["Se", 1.76, 0.41, 3.26], ["Sb", -3.13, -1.62, -1.46], ["Se", 2.58, 2.38, -1.68], ["Se", -2.29, 0.4, -3.24], ["Sb", -3.13, 2.39, -1.45], ["Se", -4.27, 0.4, 0.5], ["Sb", -0.64, 0.37, 4.31], ["Se", -0.37, 4.4, -0.39], ["Sb", 1.43, -3.55, -2.96]], "-1": [["Sb", 1.32, -0.39, 1.46], ["Sb", -2.5, -0.89, -0.69], ["Se", 0.23, -3.11, 0.32], ["Se", -1.69, 1.08, -2.46], ["Sb", 2.14, 1.11, -2.39], ["Se", 3.2, -0.8, -0.81], ["Se", -0.76, -0.78, 3.24], ["Sb", 1.59, 2.76, 1.81], ["Se", -3.59, 1.09, 1.31], ["Sb", -2.46, 3.13, -0.65], ["Sb", 2.04, -2.9, -2.11], ["Se", -1.73, -2.89, -2.49], ["Se", -0.65, 3.01, 3.28], ["Se", 3.29, 3.06, -0.85], ["Se", 1.16, -0.91, -4.48], ["Se", -3.59, -2.91, 1.27]]}}}, "notes": {"on all the methods": ["Charges from +1 to −1 were calculated, in a supercell of 60 atoms whose images lie 11.6 Å apart. There, at one mean-value k-point, away from Γ, VASP relaxed 70 defect structures with PBEsol, and then, with r²SCAN+rVV10, the best at each charge that the defect held. A relaxation stops, often at its first step in the second functional, once it is predicted to gain under 4 meV more in the first or 8 meV in the second (16 after its first step), and that gain is counted. One that runs out of steps may have up to 50 meV left. The size correction (after Kumagai and Oba) uses a static permittivity of 13 to 109 by axis. Of the structures in PBEsol, 28 began from random distortions on the reported site, at charges of +1, 0 and −1, and three of these came to no usable end. Where PBEsol left other forms near the best there, the lowest few were relaxed in r²SCAN+rVV10 too. Last, five in PBEsol began from the best structure of a nearby charge. That stage found no clearly lower state that is counted. Since the first supercell's size can decide between close structures, two more of them, at a charge of +1, were relaxed in r²SCAN+rVV10 in a larger one too. No clearly lower state came of that. Each of three sites of Se had its own search through the charges. The numbers here are for the site Se3, on which the defect costs least in r²SCAN+rVV10, to within 0.05 eV, at a charge of −1.", "The levels on the other sites are only for information, and are from r²SCAN+rVV10's energies in the first supercell, counted from HSE06's valence-band top. On Se2 it costs 0.06 eV less in mid-gap, and has (+1/−1) at 1.17 eV. On Se1 it costs 0.05 eV less in mid-gap, and has (+1/−1) at 1.13 eV.", "Only the nearest neighbours are listed, so longer bonds may be left out.", "An element's sites are numbered in the order in which the structure lists them.", "Every value leaves out spin–orbit coupling, which in r²SCAN+rVV10 narrows the host's gap by 0.09 eV (8%).", "The host was relaxed with its symmetry kept. On a coarser k-mesh that both codes took, VASP's gap with the supercell's PAW files differs from our DFT code's in HSE06 by −0.030 eV (−2.1%), and in DD-RSH-CAM by −0.054 eV (−4.0%). The conduction-band bottom is set by our DFT code's gap, so depths below it from VASP's cells would change by as much against VASP's own.", "DD-RSH-CAM's share of exact exchange comes from the electronic permittivity in r²SCAN, and wasn't made self-consistent. Fitted to the screening in the random-phase approximation on r²SCAN's bands, its inverse range is 1.19 Å⁻¹.", "The search can still miss a lower structure. In 91 settled defects of a random sample, twelve further random starting structures at each charge that they held lowered the least energy at some Fermi level by over 0.1 eV in 11, in r²SCAN's first supercell. The median of those falls was 0.4 eV (17% of the gap), and the largest 1.9 eV. Counting unstable charges too, 27 of 424 states fell by over 0.1 eV. This record's values include no such further random structures.", "To scale any error here, 0.1 eV is 7.1% of this crystal's gap in HSE06. The tests and other runs of ours that the methods' notes cite mostly used earlier builds of the programs."], "on r²SCAN+rVV10": ["Aligned by the mean electrostatic potential, HSE06's valence-band top lies 0.21 eV below r²SCAN+rVV10's, and its conduction-band bottom 0.12 eV above r²SCAN+rVV10's, whose gap is 1.09 eV with the supercell's settings. Unless it is said below, a deep level stays put while those edges move, so its depth changes by that edge's shift.", "With r²SCAN+rVV10, VASP also relaxed the states that are stable or nearly so in a larger supercell, of 120 atoms whose images lie 16.7 Å apart, and corrected them likewise. That changed their energies by −0.02 eV at +1, −0.03 eV at 0 and +0.01 eV at −1. In that cell they and the perfect crystal were last relaxed with four k-points in place of one, which by itself changed their energies by up to 0.02 eV. The results include those changes, while the structures and the relaxation that follows a capture are the first cell's. Any other charge takes the change of the nearest one that was repeated. Counting from the valence-band top, the first cell alone gave (+1/−1) at 1.04 eV.", "The level (+1/−1) takes more than one electron at once, but there the charge 0 lies 0.07 eV higher, so near that a negative U isn't shown.", "At a charge of +1, it has 1 Sb at 2.02 Å, where Se had 3 Sb at 2.68 to 3.23 Å (of which 2 Sb are now 2.90 to 3.53 Å away), and lies 0.7 Å off the site. At a charge of −1, it has 2 Sb at 2.00 to 3.39 Å, where Se had 3 Sb at 2.68 to 3.23 Å (of which 1 Sb is now 3.67 Å away), and lies 1.2 Å off the site.", "At a charge of −1 the defect can capture a hole from the valence-band top, which frees 0.98 eV. The atoms then move, by 9.3 amu^½ Å in mass-weighted distance. Any error in HSE06's gap passes into these energies. This capture is at the level (0/−1), 0.98 eV above the valence-band top and 0.43 eV below the conduction-band bottom. That isn't among the levels above, since the state at a charge of 0 misses being stable by 0.07 eV where it comes nearest. In that state, with one unpaired electron and 52% of the atoms' spin on one Sb, it has 1 Sb at 2.00 Å, where Se had 3 Sb at 2.68 to 3.23 Å (of which 2 Sb are now 3.48 to 3.52 Å away), and lies 1.0 Å off the site. With the atoms held, the captured hole's level lies near its band as the supercell's own run has that, which needn't be at the edge from which these energies count. So it may be mixed with that band's states, which would weaken the forces, and the relaxation energy, the phonons' energy, the Huang–Rhys factor, the barrier and any emission aren't settled. In our tests of an earlier version of this method in GaN, emission peaks were 0.15 to 0.9 eV too low, or 4 to 26% of its gap.", "F₂ is taken as no richer than at 1000 K and 1 bar, and all else is at 0 K. With the Fermi level less than 0.17 eV above the valence-band top its energy is below zero, so it would form until it had pushed the Fermi level back.", "The chemical potentials rest on energies at 0 K in r²SCAN+rVV10, by our DFT code, of the elements, the host and any competing phases, each relaxed within its symmetry and searched for lower magnetic states in small cells. Those phases were picked from lists of known and predicted crystals by earlier calculations and learned potentials' estimates, so one may have been missed. Unmeasured cells that seem to be only the host with a little of the guest weren't counted."], "on HSE06": ["Our DFT code then relaxed the perfect cell and three of the defect's structures in HSE06, on the same lattice but without dispersion forces. The perfect cell's atoms moved by up to 0.04 Å, which gained 0.14 eV, and the defect's structures were given the same moves beforehand. The valence-band top and the gap of 1.44 eV are HSE06's by our DFT code for the crystal's own cell, whose atoms were relaxed likewise, but on a k-mesh and with its symmetry kept. That widened the gap by 0.03 eV.", "At each structure's end our DFT code searched for a lower electronic state, with the net spin free. The atoms were held in that search, so it can miss a state that is lower only once they have moved. For the states that count it found none more than 0.03 eV lower.", "With r²SCAN+rVV10, VASP also relaxed the states that are stable or nearly so in a larger supercell, of 120 atoms whose images lie 16.7 Å apart, and corrected them likewise. That changed their energies by −0.02 eV at +1, −0.03 eV at 0 and +0.01 eV at −1. In that cell they and the perfect crystal were last relaxed with four k-points in place of one, which by itself changed their energies by up to 0.02 eV. HSE06 wasn't run in that cell, and its energies at those charges are given the same changes. Any other charge takes the change of the nearest one that was repeated.", "As the Fermi level rises through the gap, the defect's charge goes from +1 to −1. (+1/−1) lies 1.19 eV above the valence-band top and 0.25 eV below the conduction-band bottom. It takes more than one electron at once, but there the charge 0 lies 0.08 eV higher, so near that a negative U isn't shown.", "Counting from the valence-band top, the study from r²SCAN+rVV10's energies, in HSE06's gap of 1.41 eV on r²SCAN's structure, has (+1/−1) at 1.05 eV.", "At a charge of +1, it has 1 Sb at 1.99 Å, where Se had 2 Sb at 2.66 Å (of which 1 Sb is now 3.14 Å away), and lies 0.7 Å off the site. At a charge of −1, it has 1 Sb at 1.98 Å, where Se had 2 Sb at 2.66 Å (of which 1 Sb is now 3.68 Å away), and lies 1.2 Å off the site.", "The defect's own relaxation in HSE06 gained 0.06 eV at +1, 0.02 eV at 0 and 0.02 eV at −1.", "The following capture's numbers are only for information, and aren't settled, since one of its two states isn't counted as stable. At a charge of −1 the defect can capture a hole from the valence-band top, which frees 1.11 eV. The atoms then move, by 10.0 amu^½ Å in mass-weighted distance, and give 0.73 eV to phonons, so the emission peaks at 0.38 eV. Of that relaxation, 0.09 eV is the correction for the cell's size, mostly for the ions' polarisation beyond it. The motion and its forces are only those within the cell. By the forces that set off that motion, the phonons' mean energy is 9 meV, and so the Huang–Rhys factor is 81. That makes the band 0.19 eV wide at half its height in the cold, and 0.46 eV at 300 K. The two states' parabolas cross 0.05 eV up, which is the classical barrier to capture without light. Any error in HSE06's gap passes into these energies. This capture is at the level (0/−1), 1.11 eV above the valence-band top and 0.33 eV below the conduction-band bottom. That isn't among the levels above, since the state at a charge of 0 misses being stable by 0.08 eV where it comes nearest. In that state, with one unpaired electron and 57% of the atoms' spin on one Sb, it has 1 Sb at 1.98 Å, where Se had 2 Sb at 2.66 Å (of which 1 Sb is now 3.52 Å away), and lies 1.0 Å off the site."], "on DD-RSH-CAM": ["Our DFT code then relaxed the perfect cell and three of the defect's structures in DD-RSH-CAM, on the same lattice but without dispersion forces. The perfect cell's atoms moved by up to 0.03 Å, which gained 0.07 eV, and the defect's structures were given the same moves beforehand. The valence-band top and the gap of 1.37 eV are DD-RSH-CAM's by our DFT code for the crystal's own cell, whose atoms were relaxed likewise, but on a k-mesh and with its symmetry kept. That widened the gap by 0.02 eV. DD-RSH-CAM's share of exact exchange falls from 100% at short range to 7% at long range, which is the inverse of the crystal's electronic permittivity, and is half way between at 0.4 Å.", "At each structure's end our DFT code searched for a lower electronic state, with the net spin free. The atoms were held in that search, so it can miss a state that is lower only once they have moved. For the states that count it found none more than 0.03 eV lower.", "With r²SCAN+rVV10, VASP also relaxed the states that are stable or nearly so in a larger supercell, of 120 atoms whose images lie 16.7 Å apart, and corrected them likewise. That changed their energies by −0.02 eV at +1, −0.03 eV at 0 and +0.01 eV at −1. In that cell they and the perfect crystal were last relaxed with four k-points in place of one, which by itself changed their energies by up to 0.02 eV. DD-RSH-CAM wasn't run in that cell, and its energies at those charges are given the same changes. Any other charge takes the change of the nearest one that was repeated.", "As the Fermi level rises through the gap, the defect's charge goes from +1 to −1. (+1/−1) lies 1.11 eV above the valence-band top and 0.26 eV below the conduction-band bottom. It takes more than one electron at once, but there the charge 0 lies 0.10 eV higher, so near that a negative U isn't shown.", "Counting from the valence-band top, the study from r²SCAN+rVV10's energies, in HSE06's gap of 1.4 eV, has (+1/−1) at 1.05 eV. That puts (+1/−1) 0.36 eV below HSE06's conduction-band bottom.", "At a charge of +1, it has 1 Sb at 1.95 Å, where Se had 2 Sb at 2.67 Å (of which 1 Sb is now 3.05 Å away), and lies 0.7 Å off the site. At a charge of −1, it has 1 Sb at 1.97 Å, where Se had 2 Sb at 2.67 Å (of which 1 Sb is now 3.68 Å away), and lies 1.2 Å off the site.", "The defect's own relaxation in DD-RSH-CAM gained 0.05 eV at +1, 0.02 eV at 0 and 0.02 eV at −1.", "The following capture's numbers are only for information, and aren't settled, since one of its two states isn't counted as stable. At a charge of −1 the defect can capture a hole from the valence-band top, which frees 1.02 eV. The atoms then move, by 9.7 amu^½ Å in mass-weighted distance, and give 0.65 eV to phonons, so the emission peaks at 0.37 eV. Of that relaxation, 0.08 eV is the correction for the cell's size, mostly for the ions' polarisation beyond it. The motion and its forces are only those within the cell. By the forces that set off that motion, the phonons' mean energy is 10 meV, and so the Huang–Rhys factor is 63. That makes the band 0.19 eV wide at half its height in the cold, and 0.43 eV at 300 K. The two states' parabolas cross 0.05 eV up, which is the classical barrier to capture without light. Any error in DD-RSH-CAM's gap passes into these energies. This capture is at the level (0/−1), 1.02 eV above the valence-band top and 0.36 eV below the conduction-band bottom. That isn't among the levels above, since the state at a charge of 0 misses being stable by 0.10 eV where it comes nearest. In that state, with one unpaired electron and 54% of the atoms' spin on one Sb, it has 1 Sb at 1.97 Å, where Se had 2 Sb at 2.67 Å (of which 1 Sb is now 3.52 Å away), and lies 1.0 Å off the site."]}, "run_times": ["HSE06 single point, with a search for lower states, in our DFT code, 2 runs (60 atoms): 1,178 to 1,431 s each on 8 vCPUs (Intel Xeon).", "HSE06 relaxation, with a search for lower states, in our DFT code, 4 runs (60 atoms): 841 to 2,157 s each on 8 vCPUs (AMD EPYC, Intel Xeon).", "HSE06 band edges of the host in our DFT code, 2 runs (20 atoms): 51 to 65 s each on 16 vCPUs (AMD EPYC).", "HSE06 relaxation of the host's own cell in our DFT code (20 atoms): 90 s on 8 vCPUs (AMD EPYC).", "DD-RSH-CAM single point, with a search for lower states, in our DFT code, 2 runs (60 atoms): 1,162 to 1,511 s each on 8 vCPUs (Intel Xeon).", "DD-RSH-CAM relaxation, with a search for lower states, in our DFT code, 4 runs (60 atoms): 1,370 to 4,134 s each on 8 vCPUs (Intel Xeon).", "DD-RSH-CAM band edges of the host in our DFT code, 2 runs (20 atoms): 73 to 76 s each on 16 vCPUs (AMD EPYC).", "DD-RSH-CAM relaxation of the host's own cell in our DFT code (20 atoms): 147 s on 8 vCPUs (AMD EPYC).", "HSE06 single point of a reference in our DFT code, 2 runs (2 to 3 atoms): 5 to 26 s each on 8 vCPUs (AMD EPYC).", "r²SCAN+rVV10 single point, with a search for lower states, in our DFT code, 3 runs (60 atoms): 120 to 201 s each on 8 vCPUs (Intel Xeon).", "r²SCAN+rVV10 single point of a reference in our DFT code, 2 runs (2 to 3 atoms): 4 to 11 s each on 8 vCPUs (AMD EPYC, Intel Xeon)."]}